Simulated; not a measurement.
{"series": "CH2C(CH)CH2* → CH2CCH2* + CH*, on the clean faces of conductors", "what_changes": "the face", "about": "These values are gathered from the members' own records, and the series may have further members that aren't given here. A pair of members is compared in the methods that have both. The methods disagree on it if two put it in opposite orders, each by more than any stated margin, and it's otherwise too close to tell if one is within that margin. Signs are counted likewise. A percentage is null where the mean size is within the margin. Agreement between methods doesn't show that they're right.", "quantities": [{"quantity": "the reaction's energy, in eV", "methods_and_checks": ["Plane-wave PAW DFT. rev-vdW-DF2 made the structures and vibrations, from starts that learned potentials proposed, and r²SCAN+rVV10, optB88-vdW and RPBE are single points on those structures. optB88-vdW is close kin to rev-vdW-DF2, so their agreement shows little, and RPBE has no dispersion, so it binds large fragments too weakly. A star marks what is adsorbed. Each fragment is alone in its cell on a clean face, where a film that grows is crowded and rough. Energies are electronic, with no zero-point energy unless they say so. Against 9 binding energies of H, O and small molecules on Ru, Rh and Ir, derived from measurements, the mean absolute error was 0.33 eV (29% of the mean size) in rev-vdW-DF2, 0.49 (43%) in r²SCAN+rVV10, 0.33 (29%) in optB88-vdW and 0.29 (25%) in RPBE. In rev-vdW-DF2, all of them were too strong. RPBE's error is mostly that of NH₃ and two alkanes, which it binds too weakly or not at all. In rev-vdW-DF2, 7 differences between them of over 0.2 eV (0.61 on average) were 25% off, and 100% had the right sign. So rev-vdW-DF2 missed our pass mark (0.2 eV and 25%, with differences under 50% off and 85% right in sign). Trends between faces are barely tested. No measured case had a halogen, a precursor or a large ligand, or was on Mo or a compound."], "members": [{"member": "IrAl(110)", "rev-vdW-DF2": 0.27, "r²SCAN+rVV10": 0.26, "optB88-vdW": 0.28, "RPBE": 0.21}, {"member": "RhAl(110)", "rev-vdW-DF2": 0.42, "r²SCAN+rVV10": 0.41, "optB88-vdW": 0.34, "RPBE": 0.48}, {"member": "tetragonal WSi₂(112)", "note": "CH* moves distant atoms of the slab by up to 0.43 Å, so its energy may include a change of the face itself.", "rev-vdW-DF2": 0.17, "r²SCAN+rVV10": 0.16, "optB88-vdW": 0.15, "RPBE": 0.06}], "agreement": {"margin": 0.05, "all methods but RPBE": {"on_each_member's_sign": {"agree": 3, "disagree": 0}, "on_each_pair's_order": {"agree": 3, "disagree": 0}}, "all methods": {"on_each_member's_sign": {"agree": 3, "disagree": 0}, "on_each_pair's_order": {"agree": 3, "disagree": 0}}, "r²SCAN+rVV10 against rev-vdW-DF2": {"on_each_member's_sign": {"agree": 3, "disagree": 0}, "on_each_pair's_order": {"agree": 3, "disagree": 0}, "mean_difference": -0.01, "mean_absolute_difference_as_percent_of_the_mean_size": 3.5, "mean_absolute_difference_in_changes_between_members_as_percent_of_their_mean_size": 0.0}, "optB88-vdW against rev-vdW-DF2": {"on_each_member's_sign": {"agree": 3, "disagree": 0}, "on_each_pair's_order": {"agree": 3, "disagree": 0}, "mean_difference": -0.03, "mean_absolute_difference_as_percent_of_the_mean_size": 12.8, "mean_absolute_difference_in_changes_between_members_as_percent_of_their_mean_size": 36.0}, "RPBE against rev-vdW-DF2": {"on_each_member's_sign": {"agree": 3, "disagree": 0}, "on_each_pair's_order": {"agree": 3, "disagree": 0}, "mean_difference": -0.0367, "mean_absolute_difference_as_percent_of_the_mean_size": 26.7, "mean_absolute_difference_in_changes_between_members_as_percent_of_their_mean_size": 68.0}}}, {"quantity": "the barrier, as the rise from the reactants to the highest of them, the top and the products, in eV", "methods_and_checks": ["Plane-wave PAW DFT. rev-vdW-DF2 made the structures and vibrations, from starts that learned potentials proposed, and r²SCAN+rVV10, optB88-vdW and RPBE are single points on those structures. optB88-vdW is close kin to rev-vdW-DF2, so their agreement shows little, and RPBE has no dispersion, so it binds large fragments too weakly. A star marks what is adsorbed. Each fragment is alone in its cell on a clean face, where a film that grows is crowded and rough. Energies are electronic, with no zero-point energy unless they say so. Against 15 barriers of small molecules on Ru, Rh, Ir and NiAl, derived from measurements (three are those of functionals that match molecular beams, one of them RPBE), the mean absolute error was 0.41 eV (46% of the mean size) in rev-vdW-DF2, 0.50 (55%) in r²SCAN+rVV10, 0.35 (39%) in optB88-vdW and 0.16 (18%) in RPBE. On average rev-vdW-DF2 put the 7 from the gas 0.56 eV (77%) too low, the 5 splittings on the surface 0.29 eV (31%) too low and the 3 recombinations 0.28 eV (22%) too high. In rev-vdW-DF2, 29 differences between them of over 0.2 eV (0.87 on average) were 58% off, and 86% had the right sign. So rev-vdW-DF2 missed our pass mark (0.2 eV and 25%, with differences under 50% off and 85% right in sign). RPBE met it. Trends between faces are barely tested. No measured case had a halogen, a precursor or a large ligand, or was on Mo or a silicide."], "members": [{"member": "IrAl(110)", "rev-vdW-DF2": 0.63, "r²SCAN+rVV10": 0.63, "optB88-vdW": 0.69, "RPBE": 0.63}, {"member": "RhAl(110)", "note": "On a rigid slab the saddle has no imaginary mode, so its lowest one is left out of the rates.", "rev-vdW-DF2": 0.83, "r²SCAN+rVV10": 0.86, "optB88-vdW": 0.87, "RPBE": 0.85}, {"member": "tetragonal WSi₂(112)", "note": "CH* moves distant atoms of the slab by up to 0.43 Å, so its energy may include a change of the face itself. ", "rev-vdW-DF2": 1.43, "r²SCAN+rVV10": 1.49, "optB88-vdW": 1.44, "RPBE": 1.55}], "agreement": {"margin": 0.05, "all methods but RPBE": {"on_each_member's_sign": {"agree": 3, "disagree": 0}, "on_each_pair's_order": {"agree": 3, "disagree": 0}}, "all methods": {"on_each_member's_sign": {"agree": 3, "disagree": 0}, "on_each_pair's_order": {"agree": 3, "disagree": 0}}, "r²SCAN+rVV10 against rev-vdW-DF2": {"on_each_member's_sign": {"agree": 3, "disagree": 0}, "on_each_pair's_order": {"agree": 3, "disagree": 0}, "mean_difference": 0.03, "mean_absolute_difference_as_percent_of_the_mean_size": 3.1, "mean_absolute_difference_in_changes_between_members_as_percent_of_their_mean_size": 7.5}, "optB88-vdW against rev-vdW-DF2": {"on_each_member's_sign": {"agree": 3, "disagree": 0}, "on_each_pair's_order": {"agree": 3, "disagree": 0}, "mean_difference": 0.0367, "mean_absolute_difference_as_percent_of_the_mean_size": 3.8, "mean_absolute_difference_in_changes_between_members_as_percent_of_their_mean_size": 6.2}, "RPBE against rev-vdW-DF2": {"on_each_member's_sign": {"agree": 3, "disagree": 0}, "on_each_pair's_order": {"agree": 3, "disagree": 0}, "mean_difference": 0.0467, "mean_absolute_difference_as_percent_of_the_mean_size": 4.8, "mean_absolute_difference_in_changes_between_members_as_percent_of_their_mean_size": 15.0}}}]}